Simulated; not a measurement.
{"formula": "In2Se3", "space_group": "Imm2", "property": "self-trapping of a carrier as a small polaron", "of": {"carrier": "electron"}, "method": {"name": "r²SCAN+rVV10 supercell at one k-point, searched from several distortions in PBEsol, with the carrier's self-interaction avoided by taking its energy from an orbital of the distorted, neutral cell and its forces from a run with a twentieth of it, and corrected for the cell's size", "program": "VASP 6.6.1, with our DFT code for the permittivities, and pydefect 0.10.1 for the correction", "known_error": "In 34 cases in oxides and halides, of which only three were free holes, it agreed with measurement on whether a carrier traps itself."}, "notes": ["A starting distortion around a single atom was calculated for In, and for no other element."], "caution": "The crystal's structure or ground state is in some doubt; see the notes after the results.", "values": {"trapping_energy_eV": 0.0}, "structure": {"cell": {"a": 4.084, "b": 12.31, "c": 5.777}, "sites": [["In", "4d", 0, 0.1584, 0], ["Se", "2a", 0, 0, 0.2767], ["Se", "4d", 0, 0.3473, 0.2102]], "relaxed_in": "r²SCAN+rVV10", "starting_structure": "a guess, made by putting other elements into another crystal's structure, and relaxing or resizing it with learned potentials"}, "ground_state": {"method": "r²SCAN+rVV10", "program": "our DFT code", "energy_above_hull_meV_per_atom": 14, "magnetic_order": "none"}, "notes_on_the_results": {"notes": ["The supercell has 50 atoms, and its images lie 12.3 Å apart. In that cell, at one mean-value k-point, away from Γ, VASP relaxed two starting distortions with PBEsol, in which none bound the electron, and then the likeliest of them with r²SCAN+rVV10. In r²SCAN+rVV10, at that k-point, the undistorted cell's lowest empty orbital is 64% on Se and 36% on In, counting only what lies within spheres about the atoms, which would miss much of it if it is s-like.", "No self-trapped electron was found. Held on and around one In (one with 4 Se neighbours), it costs 1.03 eV more than a free electron at the conduction-band bottom, and is on the verge of spreading out. So the trapping energy is given as 0. A large polaron, wider than the cell, isn't ruled out.", "The remaining notes are on the crystal's structure and ground state.", "The crystal lies 14 meV per atom above another structure of this formula, one built by analogy with a form of In₂S₃, in space group I4_1/amd.", "Another structure of this formula, a measured one (COD 2106380) in space group P6_1, lies 10 meV per atom below the crystal.", "At its size, the gap in r²SCAN+rVV10 is typically 20 to 40% too narrow, by our tests, and can be under half the real one."]}, "run_times": {"this_property": ["Our DFT code, r²SCAN single point, 2 runs (5 atoms): 4 s (64 k-points) and 12 s (243 k-points) on 4 vCPUs.", "Our DFT code, r²SCAN single point with band energies, 2 runs (5 atoms, 144 k-points): 8 s (bands at 8 k-points) and 21 s (bands at 163 k-points) on 4 vCPUs.", "Our DFT code, r²SCAN DFPT Γ-point phonons, permittivity and Born charges with their ground state (5 atoms, 243 k-points, further k-points of its own for the field's response): 67 s on 16 vCPUs (Intel Xeon).", "pydefect, finite-size charge corrections: 2 s on 4 vCPUs (AMD EPYC)."]}}